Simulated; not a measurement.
{"formula": "Ru3AlSi2", "space_group": "P4/mmm", "property": "electric field gradients and quadrupole couplings", "method": {"name": "r²SCAN", "program": "dft", "known_error": "In our tests on 74 crystals, 83 quadrupole couplings of various elements lay typically 10% from the measured ones, and within 25% four times in five, though small ones can be far off."}, "notes": ["The gradients are for atoms at rest. Vzz is the tensor's principal value of largest size. A coupling is the size of eQVzz/h, for the isotope's tabulated quadrupole moment Q (Stone, IAEA, INDC(NDS)-0833, 2021). A site's number counts its element's sites in the structure's order."], "caution": "Some of these results are doubtful; see the notes after them.", "structure": {"cell": {"a": 2.925, "c": 8.829}, "sites": [["Ru", "1a", 0, 0, 0], ["Ru", "2g", 0, 0, 0.323], ["Al", "1d", 0.5, 0.5, 0.5], ["Si", "2h", 0.5, 0.5, 0.1697]], "relaxed_in": "r²SCAN", "starting_structure": "a calculated one from the Open Quantum Materials Database"}, "values": {"sites": {"Ru1": {"Vzz_1e21_V_per_m2": -2.75, "asymmetry": 0.0, "isotope": "101Ru", "quadrupole_coupling_size_MHz": 30.6, "highest_NQR_line_MHz": 9.18}, "Ru2": {"Vzz_1e21_V_per_m2": 1.53, "asymmetry": 0.0, "isotope": "101Ru", "quadrupole_coupling_size_MHz": 17.0, "highest_NQR_line_MHz": 5.09}, "Al": {"Vzz_1e21_V_per_m2": 0.58, "asymmetry": 0.0, "Vzz_axis": "along c", "isotope": "27Al", "quadrupole_coupling_size_MHz": 2.07, "highest_NQR_line_MHz": 0.621}, "Si": {"Vzz_1e21_V_per_m2": -0.28, "asymmetry": 0.0}}}, "ground_state": {"method": "r²SCAN", "program": "dft", "energy_above_hull_meV_per_atom": 2, "magnetic_order": "none"}, "notes_on_the_results": {"notes": ["By Löwdin's projections, Al's p orbital along the axis of Vzz holds 0.70 electrons, and the two across it 0.73 each on average. These counts move charge from anions to cations, so they compare only between sites with like neighbours, and to about 0.03 electron. In our tests an imbalance of under 0.2 electron followed the gradient poorly.", "At Ru1, Ru2 and Si, a coarser mesh of k-points may change the gradient by up to a quarter, or by 0.04 × 10²¹ V/m² where it is small."]}, "run_times": {"this_property": ["r²SCAN single point with electric field gradients (6 atoms, 5,292 k-points): 7 s on 16 vCPUs (AMD EPYC).", "r²SCAN single point with electric field gradients (6 atoms, 2,250 k-points): 20 s on 4 vCPUs (AMD EPYC).", "r²SCAN single point (6 atoms, 1,152 k-points): 14 s on 4 vCPUs (AMD EPYC).", "Together these used 4.1 vCPU-minutes."]}}